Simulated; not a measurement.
{"formula": "SrHI3O9", "space_group": "P2_1/c", "property": "relaxed structure and ground state", "method": {"name": "rVV10", "program": "VASP 6.6.1", "in_general": "The crystal is relaxed with density functional theory in VASP, a plane-wave PAW code, using rVV10, a nonlocal van der Waals functional, with spin. DFT starts from a learned potential's guess (PET-MAD or PET-OMat) where that lies near the starting structure, and from the starting structure too where the guess goes far. A few collinear magnetic orders are tried wherever a moment survives, and the relaxation keeps the starting symmetry unless such an order lowers it. All this is at 0 K, for perfectly ordered crystals, without zero-point energy, spin–orbit coupling or a Hubbard U. VASP gives the energies, forces and stresses, and our own optimiser moves the atoms and the cell, with the stress corrected for the finite cutoff."}, "values": {"volume_Å3_per_atom": 15.06, "density_g_per_cm3": 4.83, "formation_energy_eV_per_atom": -0.99, "band_gap_eV": 2.92, "least_direct_gap_eV": 2.92, "magnetic_order": "none"}, "structure": {"cell": {"a": 7.116, "b": 16.042, "c": 7.4, "beta": 92.99}, "sites": [["Sr", "4e", 0.2412, 0.0429, 0.3789], ["H", "4e", 0.0515, 0.6296, 0.8077], ["I", "4e", 0.1475, 0.229, 0.0331], ["I", "4e", 0.266, 0.5265, 0.3799], ["I", "4e", 0.3833, 0.6874, 0.8605], ["O", "4e", 0.1138, 0.5161, 0.1723], ["O", "4e", 0.1324, 0.1833, 0.2644], ["O", "4e", 0.1561, 0.1624, 0.6216], ["O", "4e", 0.1718, 0.0562, 0.0217], ["O", "4e", 0.1763, 0.6113, 0.7609], ["O", "4e", 0.2198, 0.7415, 0.4677], ["O", "4e", 0.4102, 0.2172, 0.0142], ["O", "4e", 0.4439, 0.6151, 0.0462], ["O", "4e", 0.4801, 0.0255, 0.802]], "relaxed_in": "rVV10", "starting_structure": "a calculated one from the Open Quantum Materials Database", "before_relaxation": {"space_group": "P2_1/c", "cell": {"a": 6.987, "b": 15.782, "c": 7.273, "beta": 93.35}, "sites": [["Sr", "4e", 0.2431, 0.0421, 0.3818], ["H", "4e", 0.044, 0.6308, 0.8079], ["I", "4e", 0.1469, 0.2299, 0.0326], ["I", "4e", 0.2676, 0.5269, 0.3857], ["I", "4e", 0.3812, 0.6879, 0.8569], ["O", "4e", 0.1152, 0.5178, 0.1747], ["O", "4e", 0.1366, 0.1853, 0.27], ["O", "4e", 0.1562, 0.1611, 0.6247], ["O", "4e", 0.1704, 0.0576, 0.0233], ["O", "4e", 0.1725, 0.6124, 0.7589], ["O", "4e", 0.215, 0.7399, 0.4627], ["O", "4e", 0.4126, 0.218, 0.0163], ["O", "4e", 0.4408, 0.6156, 0.046], ["O", "4e", 0.4823, 0.0265, 0.8063]]}}, "notes_on_the_results": {"notes": ["Relaxed SrHI₃O₉: space group P2_1/c, 56 atoms in the primitive cell, 15.06 Å³ per atom, 4.83 g/cm³", "Neighbours: Sr has 9 O (8 at 2.51 to 2.72 and 1 at 3.14 Å) [1 more O at 3.49 Å]. H has 1 O at 1.01 Å, and faces 1 O at 1.68 Å (O–H···O 178°). I1 and I3 have 4 O (3 at 1.83 to 2.02 and 1 at 2.28 to 2.43 Å). I2 has 3 O (2 at 1.84 and 1 at 1.86 Å) [IO₃ trigonal pyramid]. O1 has 1 I at 1.84 Å and 2 Sr at 2.57 and 2.58 Å. O2 has 2 I at 1.87 and 2.43 Å and 1 Sr at 2.51 Å. O3 has 1 H at 1.68 Å on another atom, 1 I at 1.86 Å and 1 Sr at 2.72 Å. O4 and O9 have 1 I at 1.84 to 1.86 Å and 1 Sr at 2.67 to 2.68 Å. O5 has 1 H at 1.01 Å, 1 I at 2.02 Å and 1 Sr at 2.66 Å. O6 has 1 I at 1.84 Å. O7 has 2 I at 1.89 and 2.28 Å (121° apart). O8 has 1 I at 1.83 Å and 2 Sr at 2.56 and 3.14 Å.", "Formation energy: −0.990 eV per atom, from fcc Sr (space group Fm-3m), H₂ molecules, solid I₂ (space group Cmce) and O₂ molecules.", "Magnetism: no moments survive from a start with parallel spins.", "Band gap (rVV10): 2.92 eV, direct, at the zone-boundary point k = (0.5, 0, 0). Here k is in the reciprocal axes of the conventional cell."]}, "run_times": {"this_calculation": ["The learned potential PET-MAD, first guess at the structure, which DFT may not use (56 atoms): 27 s on 4 vCPUs (AMD EPYC).", "VASP, rVV10 single point, 2 runs (56 atoms): 6.6 min (8 k-points, spin-polarised, light settings) and 11 min (24 k-points) on 32 vCPUs (AMD EPYC).", "The learned potential PET-OMat, finite-difference Hessian to precondition DFT's relaxation (56 atoms): 21 s on 4 vCPUs (Intel Xeon).", "VASP, rVV10 relaxation (56 atoms, 8 k-points, 5 steps): 19 min on 32 vCPUs (AMD EPYC).", "VASP, rVV10 single point with band energies (56 atoms, 12 k-points, bands at 60 k-points): 26 min on 32 vCPUs (AMD EPYC).", "Together these used 33 vCPU-hours."]}}